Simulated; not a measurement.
{"formula": "Mn3FeO8", "space_group": "R-3m", "property": "electric field gradients and quadrupole couplings", "method": {"name": "r²SCAN+U+rVV10 (U = 1.7 eV on Mn and 2.5 eV on Fe)", "program": "dft", "known_error": "In our tests on 74 crystals, none a known magnet or with a U, 83 quadrupole couplings lay typically 10% from the measured ones, but small ones can be far off, and in four salts with nearly degenerate d orbitals Fe's Mössbauer splittings were mostly 1.6 to 3 times too large."}, "notes": ["The gradients are for atoms at rest. Vzz is the tensor's principal value of largest size. A coupling is the size of eQVzz/h, for the isotope's tabulated quadrupole moment Q (Stone, IAEA, INDC(NDS)-0833, 2021). A site's number counts its element's sites in the structure's order.", "The remaining notes are on the crystal's structure and ground state.", "In our tests on oxides, the gap in r²SCAN with a U missed measured ones by 0.5 eV on average, and was about as often too wide as too narrow.", "r²SCAN+U+rVV10 can choose the wrong magnetic order, or give one to a crystal that really has none."], "caution": "The crystal's structure or ground state is in some doubt; see the notes after the results.", "structure": {"cell": {"a": 5.709, "c": 13.243}, "sites": [["Mn", "9d", 0.5, 0, 0.5], ["Fe", "3b", 0, 0, 0.5], ["O", "6c", 0, 0, 0.238], ["O", "18h", 0.1675, 0.8325, 0.0951]], "relaxed_in": "r²SCAN+U+rVV10 (U = 1.7 eV on Mn and 2.5 eV on Fe)", "starting_structure": "a calculated one from the Alexandria database"}, "values": {"sites": {"Mn": {"Vzz_1e21_V_per_m2": 2.21, "asymmetry": 0.31, "isotope": "55Mn", "quadrupole_coupling_size_MHz": 17.6, "highest_NQR_line_MHz": 5.18}, "Fe": {"Vzz_1e21_V_per_m2": 19.3, "asymmetry": 0.11}, "O1": {"Vzz_1e21_V_per_m2": -3.32, "asymmetry": 0.08, "isotope": "17O", "quadrupole_coupling_size_MHz": 2.05, "highest_NQR_line_MHz": 0.616}, "O2": {"Vzz_1e21_V_per_m2": -3.99, "asymmetry": 0.49, "isotope": "17O", "quadrupole_coupling_size_MHz": 2.47, "highest_NQR_line_MHz": 0.71}}}, "ground_state": {"method": "r²SCAN+U+rVV10", "program": "dft", "energy_above_hull_meV_per_atom": 147, "magnetic_order": "ferromagnetic", "kind_of_order_is_decided_in_this_method": false}, "notes_on_the_results": {"notes": ["By Löwdin's projections, Mn's d orbitals hold 4.97 electrons, and dxy + dx²−y² − (dxz + dyz)/2 − dz² is −0.02, with z along the axis of Vzz. These counts move charge from anions to cations, so they compare only between sites with like neighbours, and to about 0.03 electron. A positive imbalance makes Vzz more positive, but uneven p orbitals, which aren't counted, often outweigh it.", "The gradients are those of the magnetic state, whose order, uneven filling of the orbitals or slight distortion can give a site a gradient or an asymmetry that the structure's symmetry forbids. Where it makes a site's atoms differ, the largest is given. Vzz runs from +2.09 to +2.21 at Mn and from −3.99 to −3.14 at O2. An NQR line leaves out the hyperfine field of that order, which would split it.", "The remaining notes are on the crystal's structure and ground state.", "Another structure of this formula, one from the Materials Project in space group P6_3mc, lies 32 meV per atom below the crystal.", "The magnetic order is undecided, since the lowest states are too close to rank with confidence.", "The gap depends on the order: in r²SCAN+U+rVV10 and on the same k-points, another state, with opposed spins and no net moment, has a gap that is 0.23 eV wider.", "The electrons with a U may settle in several states, and this is the lowest that a search found in this cell."]}, "run_times": {"this_property": ["r²SCAN+U+rVV10 single point with electric field gradients (12 atoms, 384 k-points, spin-polarised): 26 s on 16 vCPUs (AMD EPYC).", "r²SCAN+U+rVV10 single point (12 atoms, 384 k-points, spin-polarised): 29 s on 16 vCPUs (AMD EPYC).", "Together these used 15 vCPU-minutes."]}}